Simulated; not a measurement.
{"formula": "V3O5F", "space_group": "Pc", "property": "refractive index and optical absorption", "method": {"name": "r²SCAN+U by independent particles, moved to HSE06's gap, without excitons, local fields, phonons or spin–orbit coupling", "program": "dft", "known_error": "We have no test on magnets, and in our tests on 54 other crystals with direct gaps over 1.2 eV, it missed the refractive index measured below the gap by 3% on average."}, "notes": ["HSE06 can hold up moments and open a false gap in a compound that is really a metal, as many with one d electron or a mixed valence are.", "The onsets share the error of HSE06's gap. In our tests on seven magnetic oxides of Ti or V, HSE06's gap was 0.9 to 2.2 eV wider than the measured one.", "Coordinates of k are in the reciprocal axes of the conventional cell.", "The remaining notes are on the crystal's structure and ground state.", "In our tests on oxides, the gap in r²SCAN with a U missed measured ones by 0.5 eV on average, and was about as often too wide as too narrow.", "r²SCAN+U can choose the wrong magnetic order, or give one to a crystal that really has none."], "caution": "Some of these results are doubtful; see the notes after them.", "values": {"refractive_index_at_long_wavelengths": 2.7, "electronic_permittivity": 7.26, "refractive_index_at_589_nm": 3.09, "refractive_index_at_589_nm_by_polarisation": {"at 8° from c": 2.73, "nearly perpendicular to the bc plane": 3.24, "along b": 3.28}, "birefringence_at_long_wavelengths": 0.176, "birefringence_at_589_nm": 0.557, "abbe_number": null, "onset_of_direct_absorption_at_1_per_μm_eV": 1.71, "onset_above_band_gap_eV": 0.02, "onset_of_direct_absorption_at_10_per_μm_eV": 1.78, "direct_absorption_at_589_nm_per_μm": 18, "efficiency_of_an_ideal_solar_cell_0.5_μm_thick_by_direct_absorption_percent": 28.5}, "structure": {"cell": {"a": 4.497, "b": 4.499, "c": 10.104, "beta": 116.05}, "sites": [["V", "2a", 0, 0.2136, 0], ["V", "2a", 0.2883, 0.2563, 0.3237], ["V", "2a", 0.6469, 0.2429, 0.6813], ["O", "2a", 0.2666, 0.0602, 0.4999], ["O", "2a", 0.3225, 0.4492, 0.1597], ["O", "2a", 0.6016, 0.058, 0.8364], ["O", "2a", 0.9147, 0.0395, 0.1591], ["O", "2a", 0.9889, 0.4463, 0.8376], ["F", "2a", 0.6668, 0.4608, 0.5023]], "relaxed_in": "r²SCAN+U (U = 1 eV on V)", "starting_structure": "a calculated one from the Materials Project"}, "ground_state": {"method": "r²SCAN+U", "program": "dft", "energy_above_hull_meV_per_atom": 0, "magnetic_order": "ferromagnetic"}, "notes_on_the_results": {"notes": ["Every transition is moved up by 1.11 eV, which makes the least direct gap 1.71 eV, as in HSE06. That is also its band gap, to within 0.02 eV.", "The transition across r²SCAN+U's least direct gap, at the zone-boundary point k = (0.5, 0, 0), is weak: its Kane energy 2|p|²/m is 0.04 eV, as a mean over polarisations. The first transition at that point whose mean Kane energy is 1 eV or more lies 2.95 eV higher. But absorption is strong just above that gap, so the transition across the least direct gap doesn't describe the edge.", "The polarisations' onsets lie close together: their spread, from where one reaches 1 per μm to where all do, is 0.02 eV.", "Up to 9 eV, the mean ε₂, smoothed by 0.1 eV, has peaks of 7.2 at 2.3 eV and 6.2 at 5.3 eV.", "Light of 589 nm lies above the direct gap, so the index there is the real part of a complex one, which we haven't tested and which can change fast with the wavelength. The mean index doesn't rise from 656 nm to 486, where it is 3.44 and 2.10, so it has no Abbe number.", "Sunlight (AM1.5G) offers 22.8 mA/cm² above the band gap of 1.69 eV, of which a film 500 nm thick on a mirror, with no reflection at its front, absorbs 22.3. With only the radiative loss of a perfect absorber with that gap, a film's efficiency would be 28.5%. That is as uncertain as the absorption near the edge.", "The shift exceeds the gap that it corrects, so the strength of the absorption near the edge is uncertain. Where that absorption is strong, the index is uncertain too, even at long wavelengths. In a magnet one shift for all transitions is crude, and those within an ion's own shell, which colour many such crystals, are missing."]}, "run_times": {"this_property": ["HSE06 single point with band energies (18 atoms, 50 k-points, bands at 9 k-points, spin-polarised): 89 s on 16 vCPUs (AMD EPYC).", "r²SCAN+U single point with independent-particle optics (18 atoms, 196 k-points, 98-point k-mesh for the optics, 155 bands, k·p interpolation between the k-points, spin-polarised): 69 s on 16 vCPUs (AMD EPYC).", "r²SCAN+U single point with independent-particle optics (18 atoms, 196 k-points, 1 k-point for the optics, 53 empty bands, spin-polarised): 95 s on 16 vCPUs (AMD EPYC).", "Together these used 67 vCPU-minutes."]}}